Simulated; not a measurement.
{"formula": "Sr5Ir2Zn5", "space_group": "C2/m", "property": "relaxed structure and formation energy", "method": {"name": "r²SCAN", "program": "our DFT code", "known_error": "On alloys and other crystals with few anions or none in our tests, it missed measured formation enthalpies by 0.05 eV per atom and volumes by 1.5% on average. Its competing phases and elements may have used any of our builds. Put on one zero, their energies agreed within 0.13 meV per atom in nine of ten, but about one magnetic run in fifty ended in another state."}, "notes": ["A learned potential took the relaxation's first steps, and DFT finished it. No distortion of lower symmetry was looked for, except any that an order of spins or orbitals brings, so the crystal may be unstable against one.", "The values with spin–orbit coupling rest on a further run, with no atom moved. All the others leave it out. In our tests on six compounds, our DFT code and VASP differed by 0.01 eV per atom on average in the coupling's effect on the formation energy.", "The hull is built from a list of measured and predicted phases of these elements, in the same method. Most of those were relaxed by a learned potential and then loosely by DFT, which in a few left the potential's cell as it was.", "In our tests the cohesive energies of 22 transition metals missed by 0.4 eV per atom on average, and a compound carries its elements' errors in proportion.", "The states at the Fermi level are averaged over about 0.1 eV.", "A label such as Sr1 counts that element's sites, in the structure's order.", "The formation energy is relative to fcc Sr (ferromagnetic in r²SCAN, unlike the real metal; the moments lower that metal by about 8 meV per Sr atom), fcc Ir and hcp Zn.", "Our list of phases has no other structure of this formula, so none was compared."], "structure": {"cell": {"a": 16.307, "b": 4.281, "c": 12.063, "beta": 129.36}, "sites": [["Sr", "2a", 0, 0, 0], ["Sr", "4i", 0.3033, 0, 0.4229], ["Sr", "4i", 0.3847, 0, 0.1844], ["Ir", "4i", 0.3879, 0, 0.7415], ["Zn", "2c", 0, 0, 0.5], ["Zn", "4i", 0.0688, 0, 0.3177], ["Zn", "4i", 0.2928, 0, 0.8381]], "relaxed_in": "r²SCAN", "before_relaxation": {"source": "a calculated one from the Alexandria database", "space_group": "C2/m", "cell": {"a": 16.372, "b": 4.347, "c": 12.173, "beta": 129.73}, "sites": [["Sr", "2a", 0, 0, 0], ["Sr", "4i", 0.3026, 0, 0.4234], ["Sr", "4i", 0.3839, 0, 0.1816], ["Ir", "4i", 0.3884, 0, 0.7417], ["Zn", "2c", 0, 0, 0.5], ["Zn", "4i", 0.0677, 0, 0.3177], ["Zn", "4i", 0.2911, 0, 0.8371]]}}, "values": {"formation_energy_eV_per_atom": -0.274, "energy_above_hull_meV_per_atom": 48, "cohesive_energy_eV_per_atom": 2.82, "band_gap_eV": 0.0, "states_at_fermi_level_per_eV_per_atom": 0.49, "unenhanced_sommerfeld_coefficient_mJ_per_K2_per_mol_of_atoms": 1.16, "density_g_per_cm3": 5.86, "volume_Å3_per_atom": 27.13, "magnetic_order": "none", "formation_energy_with_spin_orbit_eV_per_atom": -0.262, "band_gap_with_spin_orbit_eV": 0.0, "states_at_fermi_level_with_spin_orbit_per_eV_per_atom": 0.51, "dimensions_of_bonding": 3, "is_polar": false, "nearest_neighbours_Å": {"Ir–Zn": 2.46, "Zn–Zn": 3.04, "Sr–Ir": 3.15, "Sr–Zn": 3.17}, "neighbours": {"Sr1": "4 Ir at 3.23 Å and 6 Zn (2 at 3.24 and 4 at 3.38 Å)", "Sr2": "3 Ir (1 at 3.15 and 2 at 3.22 Å), 7 Zn at 3.18 to 3.46 Å and 3 Sr (1 at 3.86 and 2 at 3.89 Å)", "Sr3": "7 Zn at 3.17 to 3.68 Å, 1 Ir at 3.22 Å and 1 Sr at 3.86 Å", "Ir": "3 Zn (1 at 2.46 and 2 at 2.50 Å) and 6 Sr (1 at 3.15, 3 at 3.22 and 2 at 3.23 Å)", "Zn1": "2 Zn at 3.04 Å (180° apart) and 8 Sr (4 at 3.46 and 4 at 3.68 Å)", "Zn2": "2 Ir at 2.50 Å (118° apart), 1 Zn at 3.04 Å and 6 Sr at 3.17 to 3.24 Å", "Zn3": "1 Ir at 2.46 Å and 7 Sr at 3.27 to 3.47 Å"}, "lowest_mixture_of_other_formulas": [{"formula": "Sr3IrZn2", "space_group": "Pnma", "share_of_atoms": 0.7, "formation_energy_eV_per_atom": -0.308, "structure_is_from": "Alexandria"}, {"formula": "SrIrZn3", "space_group": "P4/nmm", "share_of_atoms": 0.25, "formation_energy_eV_per_atom": -0.379, "structure_is_from": "OQMD"}, {"formula": "SrZn2", "space_group": "Imma", "share_of_atoms": 0.05, "formation_energy_eV_per_atom": -0.246, "structure_is_from": "the Materials Project"}], "energy_above_that_mixture_meV_per_atom": 48}, "notes_on_the_results": {"notes": ["No lower state came from starting with parallel spins."]}, "run_times": {"relaxation_and_ground_state": ["The learned potential PET-MAD, first guess at the structure, which DFT may not use (12 atoms): 16 s on 4 vCPUs (Intel Xeon).", "Our DFT code, r²SCAN single point, 2 runs (12 atoms): 16 s (108 k-points, light settings) and 33 s (36 k-points, spin-polarised) on 4 vCPUs (AMD EPYC).", "Our DFT code, r²SCAN single point, 3 runs (12 atoms): from 10 s (108 k-points, spin-polarised, light settings) to 14 s (300 k-points) on 16 vCPUs (AMD EPYC), summing to 35 s.", "Our DFT code, r²SCAN relaxation (12 atoms, 135 k-points, 5 steps): 14 s on 16 vCPUs (AMD EPYC).", "Our DFT code, r²SCAN single point with band energies (12 atoms, 135 k-points, bands at 180 k-points): 22 s on 16 vCPUs (AMD EPYC).", "Our DFT code, r²SCAN single point with density of states (12 atoms, 81 k-points, 648-point k-mesh for the density of states): 15 s on 16 vCPUs (AMD EPYC).", "Our DFT code, r²SCAN+SOC single point with density of states (12 atoms, 81 k-points, 648-point k-mesh for the density of states): 56 s on 16 vCPUs (AMD EPYC).", "Together these used 42 vCPU-minutes."]}}